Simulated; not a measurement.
{"formula": "Rb2CeNpO6", "space_group": "Fm-3m", "property": "altermagnetism and spin splitting", "method": {"name": "r²SCAN+U (U = 1 eV on Ce and 1 eV on Np)", "program": "dft", "known_error": "Its classing of a given order agreed with a second analysis for all 137 antiferromagnets in our tests, so it is as sure as the calculated order and structure."}, "notes": ["In the calculated order, spins are opposed in half of the Np–Np pairs at 6.13 Å and in all at 8.67 Å. The real crystal's pattern can be another.", "The values leave out spin–orbit coupling.", "The remaining notes are on the crystal's structure and ground state.", "The moments on neptunium are the spins alone, without the orbital moment, which opposes the spin and is usually as large or larger. The real moments on neptunium, and their order, may be quite different, or they may vanish.", "In our tests on UO₂, CeO₂ and CeF₃, the gap in r²SCAN+U was about 1 to 3 eV too narrow (against the measured gaps in Chen and Kaltsoyannis, J. Phys. Chem. C 126, 11426, 2022; Lukens et al., Chemical Science, 2023; and Itoh et al., Journal of Luminescence, 2009).", "With spin–orbit coupling a gap in r²SCAN+U is usually too narrow, so it needn't be nearer the real one than the gap without.", "r²SCAN+U can choose the wrong magnetic order, or give one to a crystal that really has none."], "structure": {"cell": {"a": 8.67}, "sites": [["Rb", "8c", 0.25, 0.25, 0.25], ["Ce", "4a", 0, 0, 0], ["Np", "4b", 0.5, 0.5, 0.5], ["O", "24e", 0.2606, 0, 0]], "relaxed_in": "r²SCAN+U (U = 1 eV on Ce and 1 eV on Np)", "starting_structure": "a calculated one from the Alexandria database"}, "values": {"is_altermagnet": false, "largest_spin_moment_within_a_sphere_μB": 1.07}, "ground_state": {"method": "r²SCAN+U", "program": "dft", "energy_above_hull_meV_per_atom": 47, "magnetic_order": "antiferromagnetic"}, "notes_on_the_results": {"notes": ["It isn't an altermagnet, since a translation takes one spin's atoms to the other's, which makes the two spins' bands the same at every k-point. None of the orders that were searched is one."]}}